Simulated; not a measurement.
{"formula": "Cs2HgMnBr6", "space_group": "Fm-3m", "property": "relaxed structure and formation energy", "method": {"name": "r²SCAN+U+rVV10 (U = 1.7 eV on Mn)", "program": "dft", "known_error": "On oxides and halides with a U in our tests, it missed measured formation enthalpies by 0.03 eV per atom and volumes by 2% on average. Its competing phases and elements may have used any of our builds. Put on one zero, their energies agreed within 0.13 meV per atom in nine of ten, but about one magnetic run in fifty ended in another state."}, "notes": ["A learned potential took the relaxation's first steps, and DFT finished it. No distortion of lower symmetry was looked for, except any that an order of spins or orbitals brings, so the crystal may be unstable against one.", "The values with spin–orbit coupling rest on a further run, with no atom moved and the spins started along c. All the others leave it out.", "The hull is built from a list of measured and predicted phases of these elements, in the same method. Most of those were relaxed by a learned potential and then loosely by DFT, which in a few left the potential's cell as it was.", "The energies of the metals with a U, and of O₂, F₂ and Cl₂, each have a shift that is fitted to measured formation enthalpies.", "The formation energy is relative to bcc Cs, solid Hg, Mn's fitted energy and solid Br₂.", "Our list of phases has no other structure of this formula, so none was compared.", "Its gap is called direct or indirect in the zone of the magnetic cell, which is twice as large as the crystal's primitive cell and folds its bands.", "In our tests on five chlorides and bromides, the gap in r²SCAN with a U was up to 1.5 eV too narrow.", "r²SCAN+U+rVV10 can choose the wrong magnetic order, or give one to a crystal that really has none."], "caution": "Some of these results are doubtful; see the notes after them.", "structure": {"cell": {"a": 10.914}, "sites": [["Cs", "8c", 0.25, 0.25, 0.25], ["Hg", "4a", 0, 0, 0], ["Mn", "4b", 0.5, 0.5, 0.5], ["Br", "24e", 0.2556, 0, 0]], "relaxed_in": "r²SCAN+U+rVV10 (U = 1.7 eV on Mn)", "before_relaxation": {"source": "a calculated one from the Open Quantum Materials Database", "space_group": "Fm-3m", "cell": {"a": 11.086}, "sites": [["Cs", "8c", 0.25, 0.25, 0.25], ["Hg", "4a", 0, 0, 0], ["Mn", "4b", 0.5, 0.5, 0.5], ["Br", "24e", 0.2595, 0, 0]]}}, "values": {"formation_energy_eV_per_atom": -1.39, "energy_above_hull_meV_per_atom": 24, "band_gap_eV": 0.34, "gap_is_direct": true, "least_direct_gap_eV": 0.34, "density_g_per_cm3": 5.11, "volume_Å3_per_atom": 32.5, "magnetic_order": "antiferromagnetic", "kind_of_order_is_decided_in_this_method": true, "net_moment_μB_per_formula_unit": 0.0, "formation_energy_with_spin_orbit_eV_per_atom": -1.385, "band_gap_with_spin_orbit_eV": 0.32, "dimensions_of_bonding": 3, "is_polar": false, "nearest_neighbours_Å": {"Mn–Br": 2.67, "Hg–Br": 2.79, "Cs–Br": 3.86}, "neighbours": {"Cs": "12 Br at 3.86 Å [CsBr₁₂ cuboctahedron]", "Hg": "6 Br at 2.79 Å [HgBr₆ octahedron]", "Mn": "6 Br at 2.67 Å [MnBr₆ octahedron]", "Br": "1 Mn at 2.67 Å, 1 Hg at 2.79 Å (Mn–Br–Hg 180°) and 4 Cs at 3.86 Å"}, "lowest_mixture_of_other_formulas": [{"formula": "CsHgBr3", "space_group": "C2/c", "share_of_atoms": 0.5, "formation_energy_eV_per_atom": -1.186, "structure_is_from": "the Materials Project"}, {"formula": "CsMnBr3", "space_group": "P6_3/mmc", "share_of_atoms": 0.5, "formation_energy_eV_per_atom": -1.643, "structure_is_from": "the Materials Project"}], "energy_above_that_mixture_meV_per_atom": 24}, "notes_on_the_results": {"notes": ["Through its 6 Br, Hg shares corners with 6 Mn. Through its 6 Br, Mn shares corners with 6 Hg. That count leaves out Cs.", "Occupations of the d shells' natural orbitals, out of 1 for each spin, with U = 1.7 eV on Mn: Mn, majority 1.00 × 3, 0.99, 0.98 and minority 0.11, 0.10, 0.03 × 3.", "The electrons with a U may settle in several states, and this is the lowest that a search found in this cell.", "Spin–orbit coupling changes the gap by at most a third, and on average narrows the direct gaps by under a third of the least one, so the bands are taken not to be inverted by it."]}, "run_times": {"relaxation_and_ground_state": ["The learned potential PET-OMat, first guess at the structure, which DFT may not use (10 atoms): 6 s on 4 vCPUs (AMD EPYC).", "r²SCAN+U+rVV10 single point, 7 runs (spin-polarised): from 7 s (10 atoms, 3×3×3 k-mesh) to 20 s (20 atoms, 8 k-points, light settings) on 4 vCPUs (Intel Xeon), summing to 1.9 min.", "r²SCAN+U+rVV10 single point, 4 runs (spin-polarised): from 10 s (20 atoms, 64 k-points) to 13 s (20 atoms, 64 k-points, light settings) on 16 vCPUs, summing to 46 s.", "r²SCAN+U+rVV10 search for the lowest filling of the orbitals, 2 runs (spin-polarised, light settings): 20 s (10 atoms, 2×2×2 k-mesh) and 32 s (20 atoms, 4 k-points) on 4 vCPUs (Intel Xeon).", "r²SCAN+U+rVV10 relaxation (10 atoms, 5×5×5 k-mesh, spin-polarised, 4 steps): 15 s on 16 vCPUs (Intel Xeon).", "r²SCAN+U+rVV10 single point with band energies, 3 runs (20 atoms, spin-polarised): from 23 s (36 k-points, bands at 9 k-points) to 55 s (64 k-points, bands at 64 k-points) on 16 vCPUs (Intel Xeon), summing to 1.7 min.", "r²SCAN+U+rVV10+SOC single point with band energies, 2 runs (20 atoms, 36 k-points): 48 s (with a search for the band edges over many further k-points) and 86 s (bands at 9 k-points) on 16 vCPUs (Intel Xeon).", "Together these used 91 vCPU-minutes."]}}